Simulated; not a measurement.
{"step": "SiBrCl2* → SiCl2* + Br*", "face": "hexagonal MoSi₂(10-11)", "about": "Part of a network of reactions for the thermal atomic layer deposition of MoSi2 on itself. The slab was cut from the crystal at rev-vdW-DF2's lattice (a = 4.612, c = 6.600 Å), and is 6.8 Å thick, with its lowest 45% of atoms held and Si outermost. In rev-vdW-DF2 it had the lowest surface energy, by only 0.7%, of 24 endings of 6 low-index faces that aren't polar, each in its smallest cell, at chemical potentials midway between those of the film's equilibria with its two neighbouring solids. In rev-vdW-DF2's tests of this slab with Cl, CO and an adatom, a finer k-mesh than the energies' moved an energy of adsorption by up to 0.02 eV (1.5%), a wider cell (where the site was the same) by 0.02 eV (1.3%), and more held layers by 0.03 eV (2.0%), where the percentages are of those energies' mean size. The solid MoSi2 of a cycle's reactions is the usual form, against which this one's static energy is +0.028 eV an atom in rev-vdW-DF2. The film is taken to be this form of the crystal, though it may grow in another, or be amorphous.", "method": "Plane-wave PAW DFT in our DFT code. rev-vdW-DF2 made the structures and vibrations, from starts that learned potentials proposed, and r²SCAN+rVV10, optB88-vdW and RPBE are single points on those structures. optB88-vdW is close kin to rev-vdW-DF2, so their agreement shows little, and RPBE has no dispersion, so it binds large fragments too weakly. A star marks what is adsorbed. Each fragment is alone in its cell on a clean face, where a film that grows is crowded and rough. Energies are electronic, with no zero-point energy unless they say so. The slab is Mo18Si42, with its lowest 27 atoms held, in a cell of 1.07 nm² by 22.5 Å, with a dipole correction. Its k-mesh is 2×2 shifted for structures and 3×3 for energies, which are extrapolated from a Gaussian smearing of 0.2 eV. Each energy had a search for lower electronic states. rev-vdW-DF2's also tested for a magnet, and the other methods have spin only where it found one. Wavenumbers are with the slab held still, so by the reduced mass the stretch of a bond to one of its atoms is too low, by up to about half where that atom is much the lighter. Reactants and products are each at their lowest found, and apart, from runs that aren't among those timed here. Atoms count as bonded within 1.22 times the sum of their covalent radii plus 0.1 Å, and hollows of different stacking aren't told apart.", "search": "The learned potential PET-MAD began 18 scans and 40 guesses with the bonds half made, and refined the lowest, which it also tried at 24 other places. Another learned potential climbed from 32 copies of the lowest tops. DFT tried 1 of the lowest paths, and a lower one may exist. Moves between sites and conformers are taken to be faster than the step. One calculator jumped between all these structures, which is the likely cause of any warning on its trajectory's energy.", "known_errors": ["Against 15 barriers of small molecules on Ru, Rh, Ir and NiAl, derived from measurements (three are those of functionals that match molecular beams, one of them RPBE), the mean absolute error was 0.41 eV (46% of the mean size) in rev-vdW-DF2, 0.50 (55%) in r²SCAN+rVV10, 0.35 (39%) in optB88-vdW and 0.16 (18%) in RPBE. On average rev-vdW-DF2 put the 7 from the gas 0.56 eV (77%) too low, the 5 splittings on the surface 0.29 eV (31%) too low and the 3 recombinations 0.28 eV (22%) too high. In rev-vdW-DF2, 29 differences between them of over 0.2 eV (0.87 on average) were 58% off, and 86% had the right sign. So rev-vdW-DF2 missed our pass mark (0.2 eV and 25%, with differences under 50% off and 85% right in sign). RPBE met it. Trends between faces are barely tested. No measured case had a halogen, a precursor or a large ligand, or was on Mo or a silicide.", "A random 162 steps were searched again on PET-MAD alone, about three times as hard and from another seed. In rev-vdW-DF2 its top was over 0.1 eV lower (about 14% of a typical barrier) in 24, and that much higher in 11. Only 10 of the lower ones were converged saddles that lead to the products, and those were at most 0.5 eV lower.", "As a test of the program alone, VASP made r²SCAN+rVV10 single points on the same structures for 1099 steps of smaller fragments without spin. Its barriers differed from our DFT code's by a mean 0.004 eV (0.6% of their mean size), and by at most 0.03."], "outcome": "The top is a saddle that was converged on DFT's forces, with a negative curvature along its mode. DFT relaxations from its two sides gave the structures before and after it. Those could stop at 0.05 eV/Å, so either may be a shelf and no true minimum.", "top_above_the_reactants_eV": {"rev-vdW-DF2": 0.1, "r²SCAN+rVV10": 0.06, "optB88-vdW": 0.14, "RPBE": 0.34, "range": "0.28 eV, 175% of their mean size (0.08 eV without RPBE)"}, "reaction_energy_eV": {"rev-vdW-DF2": -0.96, "r²SCAN+rVV10": -1.09, "optB88-vdW": -0.89, "RPBE": -0.66, "range": "0.43 eV, 48% of their mean size (0.20 eV without RPBE)", "signs": "agree"}, "rates": {"about": "By transition-state theory, at kT/h over the highest in free energy of the top and the two sides, with no tunnelling, diffusion or count of equivalent paths. Where two fragments meet, a constant is per site, and is to be multiplied by both coverages. The adsorbate's atoms vibrate harmonically on a rigid slab, with imaginary modes and those under 50 cm⁻¹ raised to that, which understates the entropy of what is loosely bound.", "°C": [200, 300, 400], "forward": {"rev-vdW-DF2_zero_point_change_to_the_top_eV": -0.02, "rev-vdW-DF2_prefactor_over_the_top_at_300_°C_per_s": "5.4e+12", "log10_rate_constant_per_s": {"rev-vdW-DF2": [11.9, 12.1, 12.2], "r²SCAN+rVV10": [12.3, 12.4, 12.5], "optB88-vdW": [11.4, 11.7, 11.9], "RPBE": [9.3, 9.9, 10.3], "range": [3.0, 2.5, 2.2], "range_without_RPBE": [0.9, 0.7, 0.6]}}, "backward": {"rev-vdW-DF2_zero_point_change_to_the_top_eV": -0.01, "rev-vdW-DF2_prefactor_over_the_top_at_300_°C_per_s": "8.4e+12", "log10_rate_constant_per_s": {"rev-vdW-DF2": [1.8, 3.7, 5.1], "r²SCAN+rVV10": [0.8, 3.0, 4.5], "optB88-vdW": [2.0, 4.0, 5.3], "RPBE": [2.3, 4.2, 5.5], "range": [1.5, 1.2, 1.0], "range_without_RPBE": [1.2, 1.0, 0.8]}}}, "in_rev-vdW-DF2": {"apart": {"SiBrCl2*": "Si to 1 Si", "Br*": "Br to 1 Mo and 1 Si", "SiCl2*": "Si to 1 Mo and 1 Si"}, "along_the_path": {"before": {"eV_against_the_top_on_the_structures_mesh": -0.14, "parting_Si2–Br4_Å": 2.44, "bonded": "Si to 1 Si; Br to 1 Mo and 1 Si"}, "top": {"eV_against_the_top_on_the_structures_mesh": 0.0, "parting_Si2–Br4_Å": 2.91, "bonded": "Si to 1 Si; Br to 1 Mo and 1 Si"}, "after": {"eV_against_the_top_on_the_structures_mesh": -0.58, "parting_Si2–Br4_Å": 4.03, "bonded": "Si to 2 Si; Br to 1 Mo and 1 Si"}}, "at_the_top": {"bonds_to_the_slab_Å": {"Si2–Si(s)": [2.33], "Br4–Si(s)": [2.52], "Br4–Mo(s)": [2.81]}, "own_bonds_Å": {"Cl1–Si2": 2.06, "Si2–Cl3": 2.06}, "bader_charge_e": -0.59, "bader_charges_e": {"Cl1": -0.71, "Si2": 1.34, "Cl3": -0.72, "Br4": -0.51}, "work_function_eV": {"clean": 5.07, "with_it": 4.87}, "d_band_centre_of_the_bonded_atoms_when_clean_eV": -0.1, "largest_move_of_a_slab_atom_Å": 0.91, "wavenumbers_cm-1": "121i 47 59 62 93 101 111 121 139 228 518 535", "structure_Å": "Cl1 0.00 0.00 2.98; Si2 1.50 0.38 1.62; Cl3 3.22 0.62 2.72; Br4 1.03 3.23 1.33; Si(s) 1.02 0.11 -0.64; Mo(s) 1.80 4.24 -1.18; Si(s) -1.15 2.65 0.21"}}, "notes_on_the_results": {"doubts": ["Br* moves an atom of the slab by 0.8 Å, so it doesn't simply lie on the face as that was cut.", "The top moves an atom of the slab by 0.91 Å, so it doesn't simply lie on the face as that was cut."]}, "run_times": ["a search for a fragment's poses with the learned potential PET-MAD (64 atoms): 315 s on 16 vCPUs (AMD EPYC).", "a search for a step's saddles with the learned potential PET-MAD (64 atoms): 587 s on 16 vCPUs (Intel Xeon).", "rev-vdW-DF2 search for a saddle and its ends in our DFT code, with the learned potential PET-MAD choosing the steps (64 atoms): 221 s on 16 vCPUs (AMD EPYC).", "rev-vdW-DF2 relaxation of a slab in our DFT code (60 atoms): 35 s on 16 vCPUs (Intel Xeon).", "rev-vdW-DF2 single point on a slab in our DFT code, with a search for lower electronic states, 3 runs (60 to 64 atoms): 17 to 202 s each on 16 vCPUs (AMD EPYC, Intel Xeon).", "r²SCAN+rVV10 single point on a slab in our DFT code, with a search for lower electronic states, 2 runs (60 to 64 atoms): 61 to 70 s each on 16 vCPUs (AMD EPYC).", "optB88-vdW single point on a slab in our DFT code, with a search for lower electronic states, 2 runs (60 to 64 atoms): 37 to 101 s each on 16 vCPUs (Intel Xeon).", "RPBE single point on a slab in our DFT code, with a search for lower electronic states, 2 runs (60 to 64 atoms): 15 to 34 s each on 16 vCPUs (AMD EPYC, Intel Xeon).", "searches for saddles and their ends with a learned potential, and not DFT (64 atoms): 10 s on one shared H100.", "rev-vdW-DF2 force constants of an adsorbate by finite differences in our DFT code (64 atoms): 188 s on 16 vCPUs (AMD EPYC)."]}